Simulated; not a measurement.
{"formula": "CoAlO3", "space_group": "R-3", "property": "electronic permittivity and Born charges", "method": {"name": "HSE06 perturbation theory, with the ions held, on the structure from r²SCAN+U (U = 2.3 eV on Co)", "program": "dft", "known_error": "In our tests of HSE06 on 19 crystals without moments, the electronic permittivity was typically 2% from the measured one, and at worst 35% too low."}, "notes": ["The indices and the reflectance, at normal incidence, hold well below the gap and above the vibrations, and the polarisability is by Clausius and Mossotti's relation. A single permittivity is a mean over directions, and the single index and the reflectance follow from the mean electronic permittivity. The principal indices are listed lowest first, and the birefringence is their spread.", "Tensors have x along a and y in the plane of a and b, and a Born tensor is that of the atom at its site's listed position, with a row for each direction of the field.", "The structure's stability wasn't tested in HSE06.", "The remaining notes are on the crystal's structure and ground state.", "In a compound of low-spin Fe, Co or Ni without moments, the gap in r²SCAN+U can be too wide as well as too narrow."], "values": {"electronic_permittivity": 4.63, "refractive_index": 2.15, "principal_refractive_indices": [2.117, 2.169, 2.169], "birefringence": 0.052, "reflectance_below_the_gap": 0.134, "electronic_polarisability_Å3_per_formula_unit": 5.58, "electronic_permittivity_tensor": [[4.7, 0, 0], [0, 4.7, 0], [0, 0, 4.48]], "born_charges_e": [{"site": "Co", "mean": 2.43, "tensor": [[2.65, -0.03, 0], [0.03, 2.65, 0], [0, 0, 1.98]]}, {"site": "Al", "mean": 3.34, "tensor": [[3.07, -0.34, 0], [0.34, 3.07, 0], [0, 0, 3.9]]}, {"site": "O", "mean": -1.92, "tensor": [[-1.89, 0.3, -0.48], [0.06, -1.92, -0.41], [-0.51, -0.44, -1.96]]}]}, "structure": {"cell": {"a": 4.777, "c": 12.961}, "sites": [["Co", "6c", 0, 0, 0.1556], ["Al", "6c", 0, 0, 0.3537], ["O", "18f", 0.0008, 0.3048, 0.251]], "relaxed_in": "r²SCAN+U (U = 2.3 eV on Co)", "starting_structure": "a calculated one from the Materials Project"}, "ground_state": {"method": "r²SCAN+U", "program": "dft", "energy_above_hull_meV_per_atom": 48, "magnetic_order": "none"}, "run_times": {"this_property": ["HSE06 single point (10 atoms, 3×3×3 k-mesh): 4 s on 16 vCPUs (AMD EPYC).", "HSE06 DFPT permittivity and Born charges with their ground state (10 atoms, 3×3×3 k-mesh, further k-points of its own for the field's response): 16 s on 16 vCPUs (Intel Xeon).", "Together these used 5.3 vCPU-minutes."]}}